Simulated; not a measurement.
{"formula": "Ba2MnB6O12", "space_group": "R-3", "property": "phonon spectrum", "method": {"name": "harmonic phonons by finite displacements in r²SCAN+U", "program": "The DFT code for the forces and phonopy 4.13 for the interpolation, with our own scripts for the force constants and sums", "known_error": "In our tests of r²SCAN on magnetic insulators, mostly with a U, the highest optical frequency at Γ, without any longitudinal shift, was typically 1% from the measured one and at worst 35% (17 crystals), and the entropy, which lacks the spins' part, up to 22% too low (4)."}, "notes": ["The force constants are from frozen waves at 4 distinct wavevectors, on a superlattice that is at least 13 Å across.", "The LO–TO splitting is from Born charges and ε∞ found by perturbation theory with PBEsol+U, on the crystal as relaxed in PBEsol+U, with a U of 3.9 eV on Mn, so the longitudinal modes and the highest frequency are less sure than the rest.", "The sums over the modes are given whether or not the crystal survives to each temperature, and leave out anharmonicity, thermal expansion and the spins' part.", "An instability between the calculated wavevectors could be missed, as could a weak one to a uniform strain.", "The Debye temperature is that of a Debye spectrum with the same mean frequency, and can lie far from the usual one, which rests on the sound waves.", "The dispersion's lines are in the reciprocal axes of the conventional cell, and run from Γ up to the wave that doubles the primitive cell. A point with * is interpolated, which is least sure for the lowest branches, and can make a real mode imaginary. At ζ = 0 the longitudinal modes have their shift for that direction.", "Wavevectors q are in the reciprocal axes of the conventional cell.", "The remaining notes are on the crystal's structure and ground state.", "In our tests on oxides of divalent Mn or Ni, the gap in r²SCAN with a U was mostly too narrow, by up to 1.8 eV.", "r²SCAN+U can choose the wrong magnetic order, or give one to a crystal that really has none."], "caution": "The crystal's structure or ground state is in some doubt; see the notes after the results.", "values": {"has_imaginary_modes": false, "highest_frequency_cm-1": 1540, "optical_frequencies_at_gamma_cm-1": [93, 98, 98, 110, 110, 119, 128, 128, 140, 140, 150, 150, 153, 188, 197, 197, 204, 221, 221, 222, 228, 228, 266, 321, 402, 402, 403, 403, 487, 487, 492, 492, 600, 603, 643, 649, 681, 681, 701, 701, 701, 748, 783, 784, 964, 964, 972, 972, 1115, 1115, 1236, 1236, 1240, 1240, 1413, 1413, 1413, 1413, 1510, 1539], "frequencies_at_zone_boundary_cm-1": {"q = (0, 0, 3/2)": [46, 46, 64, 64, 86, 99, 111, 111, 118, 118, 136, 143, 143, 150, 163, 163, 181, 191, 194, 194, 199, 199, 232, 246, 246, 314, 319, 400, 400, 406, 406, 488, 488, 490, 490, 597, 605, 646, 646, 681, 681, 701, 701, 735, 761, 783, 784, 966, 966, 971, 971, 1115, 1116, 1218, 1218, 1260, 1260, 1405, 1405, 1423, 1423, 1528, 1532], "q = (1/2, 0, 1/2)": [47, 78, 79, 94, 96, 98, 109, 119, 126, 127, 142, 150, 156, 159, 166, 169, 177, 185, 193, 193, 211, 212, 238, 240, 243, 271, 285, 400, 401, 414, 414, 484, 485, 493, 494, 602, 607, 637, 639, 679, 684, 699, 702, 710, 747, 783, 784, 966, 969, 972, 976, 1115, 1115, 1233, 1240, 1244, 1292, 1408, 1414, 1430, 1496, 1516, 1539], "q = (0, 1/2, 1)": [68, 77, 82, 85, 92, 106, 106, 110, 119, 132, 148, 150, 152, 159, 162, 165, 176, 186, 193, 194, 212, 219, 225, 232, 259, 264, 292, 398, 403, 406, 418, 481, 487, 493, 493, 602, 608, 638, 638, 678, 686, 699, 703, 716, 748, 783, 784, 966, 971, 972, 975, 1115, 1116, 1217, 1250, 1267, 1276, 1409, 1410, 1434, 1468, 1522, 1535]}, "dispersion_cm-1": {"(ζ, 0, 0)": {"ζ = 0": [0, 0, 0, 93, 98, 98, 110, 114, 119, 128, 139, 140, 140, 150, 150, 153, 188, 197, 204, 221, 221, 222, 223, 228, 250, 266, 321, 402, 403, 403, 415, 487, 487, 492, 492, 600, 603, 643, 649, 681, 681, 701, 701, 701, 749, 783, 784, 965, 968, 972, 972, 1115, 1115, 1236, 1236, 1240, 1290, 1413, 1413, 1413, 1510, 1518, 1539], "ζ = 3/4*": [60, 65, 74, 80, 90, 98, 106, 114, 117, 126, 136, 146, 152, 153, 157, 165, 180, 189, 197, 200, 207, 214, 218, 243, 250, 293, 303, 400, 402, 407, 412, 486, 487, 489, 493, 600, 607, 640, 642, 680, 683, 700, 703, 722, 752, 783, 784, 966, 968, 972, 974, 1115, 1116, 1225, 1229, 1254, 1279, 1406, 1417, 1422, 1450, 1521, 1537], "ζ = 3/2": [68, 77, 82, 85, 92, 106, 106, 110, 119, 132, 148, 150, 152, 159, 162, 165, 176, 186, 193, 194, 212, 219, 225, 232, 259, 264, 292, 398, 403, 406, 418, 481, 487, 493, 493, 602, 608, 638, 638, 678, 686, 699, 703, 716, 748, 783, 784, 966, 971, 972, 975, 1115, 1116, 1217, 1250, 1267, 1276, 1409, 1410, 1434, 1468, 1522, 1535]}, "(ζ, ζ, 0)": {"ζ = 0": [0, 0, 0, 93, 98, 98, 110, 114, 119, 128, 139, 140, 140, 150, 150, 153, 188, 197, 204, 221, 221, 222, 223, 228, 250, 266, 321, 402, 403, 403, 415, 487, 487, 492, 492, 600, 603, 643, 649, 681, 681, 701, 701, 701, 749, 783, 784, 965, 968, 972, 972, 1115, 1115, 1236, 1236, 1240, 1290, 1413, 1413, 1413, 1510, 1518, 1539], "ζ = 1/3*": [55, 75, 83, 92, 96, 103, 108, 121, 130, 142, 148, 149, 153, 157, 158, 170, 176, 177, 191, 198, 203, 219, 222, 244, 256, 260, 285, 401, 404, 407, 418, 486, 487, 489, 493, 601, 607, 637, 638, 679, 684, 699, 704, 712, 747, 783, 784, 966, 970, 973, 976, 1115, 1116, 1225, 1243, 1264, 1282, 1408, 1410, 1433, 1486, 1517, 1538], "ζ = 1/2": [68, 77, 82, 85, 92, 106, 106, 110, 119, 132, 148, 150, 152, 159, 162, 165, 176, 186, 193, 194, 212, 219, 225, 232, 259, 264, 292, 398, 403, 406, 418, 481, 487, 493, 493, 602, 608, 638, 638, 678, 686, 699, 703, 716, 748, 783, 784, 966, 971, 972, 975, 1115, 1116, 1217, 1250, 1267, 1276, 1409, 1410, 1434, 1468, 1522, 1535]}, "(0, 0, ζ)": {"ζ = 0": [0, 0, 0, 93, 98, 98, 110, 110, 128, 128, 140, 140, 147, 150, 150, 153, 188, 197, 197, 204, 221, 221, 223, 228, 228, 321, 322, 402, 402, 403, 403, 487, 487, 492, 492, 600, 603, 643, 649, 681, 681, 701, 701, 746, 749, 783, 784, 965, 965, 972, 972, 1115, 1115, 1236, 1236, 1240, 1240, 1413, 1413, 1413, 1413, 1510, 1539], "ζ = 3/4*": [27, 27, 59, 83, 83, 93, 112, 112, 118, 118, 143, 144, 144, 152, 160, 160, 185, 195, 195, 197, 206, 206, 228, 241, 241, 317, 321, 400, 400, 405, 405, 487, 487, 492, 492, 598, 605, 644, 648, 681, 681, 701, 701, 738, 757, 783, 784, 965, 965, 971, 971, 1115, 1116, 1223, 1223, 1253, 1253, 1407, 1407, 1420, 1420, 1517, 1538], "ζ = 3/2": [46, 46, 64, 64, 86, 99, 111, 111, 118, 118, 136, 143, 143, 150, 163, 163, 181, 191, 194, 194, 199, 199, 232, 246, 246, 314, 319, 400, 400, 406, 406, 488, 488, 490, 490, 597, 605, 646, 646, 681, 681, 701, 701, 735, 761, 783, 784, 966, 966, 971, 971, 1115, 1116, 1218, 1218, 1260, 1260, 1405, 1405, 1423, 1423, 1528, 1532]}}, "density_of_states": {"bin_width_cm-1": 100, "percent_of_modes": [9, 22, 11, 1, 12, 0, 10, 9, 0, 6, 0, 3, 6, 0, 6, 3]}, "mean_frequency_cm-1": 573, "mean_frequency_by_element_cm-1": {"Ba": 99, "Mn": 184, "B": 908, "O": 517}, "debye_temperature_of_the_mean_frequency_K": 1099, "widest_gap_cm-1": 180, "branch_groups": [{"branches": 27, "range_cm-1": [0, 322], "kinetic_energy_percent": {"O": 58, "Ba": 22, "Mn": 11}}, {"branches": 4, "range_cm-1": [398, 418], "kinetic_energy_percent": {"O": 97}}, {"branches": 4, "range_cm-1": [481, 494], "kinetic_energy_percent": {"O": 79, "B": 21}}, {"branches": 2, "range_cm-1": [597, 608], "kinetic_energy_percent": {"O": 67, "B": 33}}, {"branches": 2, "range_cm-1": [637, 649], "kinetic_energy_percent": {"O": 74, "B": 26}}, {"branches": 2, "range_cm-1": [678, 686], "kinetic_energy_percent": {"B": 85, "O": 14}}, {"branches": 4, "range_cm-1": [699, 761], "kinetic_energy_percent": {"B": 77, "O": 23}}, {"branches": 2, "range_cm-1": [783, 784], "kinetic_energy_percent": {"O": 100}}, {"branches": 4, "range_cm-1": [964, 976], "kinetic_energy_percent": {"O": 86, "B": 14}}, {"branches": 2, "range_cm-1": [1115, 1116], "kinetic_energy_percent": {"B": 51, "O": 49}}, {"branches": 4, "range_cm-1": [1217, 1292], "kinetic_energy_percent": {"B": 66, "O": 34}}, {"branches": 6, "range_cm-1": [1405, 1540], "kinetic_energy_percent": {"B": 73, "O": 27}}], "zero_point_energy_meV_per_atom": 106.6, "vibrational_free_energy_meV_per_atom": {"50 K": 106, "100 K": 105, "200 K": 96, "298 K": 81, "600 K": 8, "1000 K": -138}, "vibrational_entropy_J_per_K_mol_atoms": {"50 K": 1.4, "100 K": 5.0, "200 K": 11.5, "298 K": 16.9, "600 K": 29.3, "1000 K": 40.5}, "isochoric_heat_capacity_J_per_K_mol_atoms": {"50 K": 3.1, "100 K": 7.2, "200 K": 11.9, "298 K": 15.0, "600 K": 20.4, "1000 K": 22.9}, "isochoric_specific_heat_at_298_K_J_per_g_K": 0.537, "mean_on_site_force_constant_N_per_m": {"Ba": 95, "Mn": 127, "B": 652, "O": 391}, "rms_displacement_along_one_axis_at_298_K_Å": {"Ba": 0.095, "Mn": 0.091, "B": 0.093, "O": 0.109}, "rms_displacement_along_one_axis_at_0_K_Å": {"Ba": 0.038, "Mn": 0.045, "B": 0.055, "O": 0.062}, "rms_displacement_by_axis_at_298_K_Å": {"Ba": {"c": 0.106, "perpendicular to c": 0.089}, "Mn": {"c": 0.098, "perpendicular to c": 0.087}, "B": {"c": 0.112, "perpendicular to c": 0.082}, "O": {"c": 0.145, "perpendicular to c": 0.085}}}, "structure": {"cell": {"a": 7.118, "c": 16.92}, "sites": [["Ba", "6c", 0, 0, 0.2105], ["Mn", "3a", 0, 0, 0], ["B", "18f", 0.0522, 0.2217, 0.5874], ["O", "18f", 0.0022, 0.7598, 0.0828], ["O", "18f", 0.0497, 0.2133, 0.4113]], "relaxed_in": "r²SCAN+U (U = 1.7 eV on Mn)", "starting_structure": "a measured one from the Crystallography Open Database"}, "ground_state": {"method": "r²SCAN+U", "program": "dft", "energy_above_hull_meV_per_atom": 0, "magnetic_order": "ferromagnetic", "kind_of_order_is_decided_in_this_method": false}, "notes_on_the_results": {"notes": ["The optical frequencies at Γ are without the shift of the longitudinal modes, which takes none above the highest.", "The zone's boundary is listed only where a wave doubles the cell. The softest mode there has 68% of its kinetic energy on Ba and 24% on O, and moves the atoms mostly perpendicular to c. Ba moves furthest.", "The forces are those of its calculated ferromagnetic order at 0 K.", "The remaining notes are on the crystal's structure and ground state.", "The magnetic order is undecided, since the lowest states are too close to rank with confidence.", "The gap depends on the order: in r²SCAN+U and on the same k-points, another state, with opposed spins and no net moment, has a gap that is 0.10 eV wider."]}, "run_times": {"this_property": ["r²SCAN+U single point (21 atoms, 4×4×4 k-mesh, spin-polarised): 26 s on 4 vCPUs (AMD EPYC).", "r²SCAN+U single point, 101 runs (spin-polarised): from 14 s (21 atoms, 4×4×4 k-mesh) to 46 s (42 atoms, 32 k-points) on 16 vCPUs (AMD EPYC), summing to 52 min.", "PBEsol+U single point (21 atoms, 50 k-points, spin-polarised): 14 s on 4 vCPUs (AMD EPYC).", "PBEsol+U single point (21 atoms, 162 k-points, spin-polarised): 10 s on 16 vCPUs (AMD EPYC).", "PBEsol+U relaxation (21 atoms, 50 k-points, spin-polarised, 6 steps): 10 s on 16 vCPUs (AMD EPYC).", "PBEsol+U single point with band energies, 2 runs (21 atoms, 162 k-points, spin-polarised): 11 s (bands at 10 k-points) and 13 s (bands at 42 k-points) on 16 vCPUs (AMD EPYC).", "PBEsol+U DFPT permittivity and Born charges with their ground state (21 atoms, 50 k-points, spin-polarised): 90 s on 16 vCPUs (AMD EPYC).", "phonopy, phonon spectrum and thermal properties from given force constants (21 atoms): 5 s on 4 vCPUs (AMD EPYC).", "phonopy, phonon density of states from given force constants (21 atoms): 2 s on 4 vCPUs (AMD EPYC).", "phonopy, phonon dispersion from given force constants (21 atoms): 2 s on 4 vCPUs (AMD EPYC).", "Together these used 14 vCPU-hours."]}}